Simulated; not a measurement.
{"formula": "NdCdTl", "space_group": "P6_3/mmc", "property": "optical response and colour of a metal", "method": {"name": "r²SCAN", "program": "our DFT code", "known_error": "In our tests on 21 metals, its reflectance near 633 nm missed the measured one by 4 percentage points in the median, but by 19 to 28 in copper, TiN and AuAl₂, and in an earlier test by 38 in VN."}, "notes": ["The spectrum is that of independent particles, without local fields or spin–orbit coupling. The free electrons' damping isn't calculated, but taken as 0.1 eV. The transitions between bands are smeared by 0.1 eV, and their lifetimes, which would smooth peaks and dips, are left out.", "A reflectance is a flat surface's at normal incidence, and the colour is that of its mirror reflection in daylight. They and ε are means over polarisations. The film is free-standing and has that mean ε, and the sunlight is AM1.5G. The sphere is far smaller than the wavelength, and a value for a range is a mean over photon energy. The dip is the lowest clear local minimum from 390 to 750 nm, and its place is only rough.", "These are the figures of the magnetic order that is given, and can change much with that order. The plasma energy and colour can be far off if the moments are false. The 4f electrons of Nd are held in the core, so every transition from or to them is missing.", "The lowest plasmon is taken as the first energy at which ε₁ rises through zero with an ε₂ under 2, or under 5 if that zero is sharp. The strongest peak of energy loss can lie far higher. Over 8 eV ε₁ often grazes zero, so the plasmon can be many eV wide, and another zero could have counted. Its energy hasn't been tested against measurement.", "The remaining notes are on the crystal's structure and ground state.", "A real form can lie above another if it is made at high pressure or temperature. DFT can also misrank two forms, as r²SCAN puts rutile above anatase, and hcp Co above bcc.", "Nd is calculated as trivalent, with its 4f electrons held in the core, so their moment and levels are left out. Its PAW file is pslibrary's, regenerated with an added f projector that was set by agreement with VASP.", "The ground state's values with spin–orbit coupling are our DFT code's without it, plus the changes that VASP finds in r²SCAN, since our DFT code can't add it with our PAW files that hold 4f electrons in the core."], "caution": "The crystal's structure or ground state is in some doubt; see the notes after the results.", "structure": {"cell": {"a": 4.952, "c": 7.584}, "sites": [["Nd", "2a", 0, 0, 0], ["Cd", "2c", "1/3", "2/3", 0.25], ["Tl", "2d", "1/3", "2/3", 0.75]], "relaxed_in": "r²SCAN", "starting_structure": "a calculated one from the Materials Project"}, "values": {"unscreened_plasma_energy_of_free_electrons_eV": 3.51, "polarisation_of_plasmon_and_onset": "none, as they are those of the mean ε", "lowest_plasmon_eV": 10.55, "interband_onset_eV": null, "reflectance_percent": {"450 nm": 50, "550 nm": 50, "633 nm": 51, "650 nm": 51}, "permittivity_at_633_nm": {"ε1": 2.7, "ε2": 19}, "dip_in_reflectance": {"wavelength_nm": 460, "reflectance_percent": 50}, "interband_ε2": {"0.5 eV": 65, "0.75 eV": 28, "1 eV": 27, "1.25 eV": 26, "1.5 eV": 24, "2 eV": 19, "3 eV": 17, "5 eV": 6.1}, "colour_CIELAB": {"L*": 76, "a*": 0, "b*": 0, "C*": 0}, "sunlight_absorbed_by_an_opaque_piece_percent": 45, "daylight_through_a_10_nm_film_percent": 24, "width_of_hyperbolic_range_eV": 0.0, "absorption_of_a_small_sphere_in_water_um2_per_um3": {"400 to 700 nm": 14, "700 to 1350 nm": 5.7}, "mean_interband_ε2_from_800_to_2500_nm": 31}, "ground_state": {"method": "r²SCAN", "program": "our DFT code", "energy_above_hull_meV_per_atom": 54, "magnetic_order_without_4f_moments": "ferromagnetic", "kind_of_order_is_decided_in_this_method": false}, "notes_on_the_results": {"notes": ["The mean ε₁ first rises through zero at 0.87 eV, but with an ε₂ of 27 that is too damped to count as a plasmon. The lowest zero that is sharp, or has little loss, is the plasmon at 10.55 eV.", "Up to 8 eV, the mean ε₂ of the transitions between bands has local peaks of 66 at 0.5 eV and 2.0 at 7.4 eV. It is already over 1 at 0.3 eV, the lowest energy that is looked at, so no onset is given. A clear window, in which it stays under 1 just above the plasmon, is looked for only where the plasmon lies under 5 eV.", "At 633 nm, depending on the polarisation, it reflects 52% across c and 49% along c, a contrast of 3 points.", "The absorption of a small sphere of it in water has no strong, clear peak between 0.5 and 5 eV, but rises to 68 μm² per μm³ by 5 eV. The sphere's plasmon needs ε₁ near −3.5 and a small ε₂.", "From 0.69 eV to 1.48 eV, ε₁ is negative for one polarisation and positive for another, and that is the widest of several such stretches. But to count as hyperbolic it has to be larger in size than ε₂ in both, and no such range is 0.05 eV wide. Within that stretch it comes nearest at 0.92 eV, where ε is 15 + 27i across c and −23 + 27i along c.", "The remaining notes are on the crystal's structure and ground state.", "The crystal lies 54 meV per atom above another structure of this formula, one from OQMD in space group P6_3mc.", "The magnetic order is undecided, since a rougher run with opposed spins, which are slight within the atomic spheres, ended near or below parallel spins and wasn't followed up. DFT often gives a metal weak moments, outside its 4f shells, that the real one lacks, so this one's may not be real."]}, "run_times": {"this_property": ["Our DFT code, r²SCAN single point with independent-particle optics (6 atoms, 700 k-points, 55 empty bands, spin-polarised): 16 min on 4 vCPUs (AMD EPYC)."]}}